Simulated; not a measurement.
{"formula": "Li3TcO4", "space_group": "Pmmn", "property": "altermagnetism and spin splitting", "method": {"name": "r²SCAN", "program": "dft", "known_error": "Its classing of a given order agreed with a second analysis for all 137 antiferromagnets in our tests, so it is as sure as the calculated order and structure."}, "notes": ["The remaining notes are on the crystal's structure and ground state.", "r²SCAN can choose the wrong magnetic order, or give one to a crystal that really has none."], "caution": "The crystal's structure or ground state is in some doubt; see the notes after the results.", "structure": {"origin_choice": 2, "cell": {"a": 4.029, "b": 6.856, "c": 5.866}, "sites": [["Li", "2a", 0.25, 0.25, 0.1784], ["Li", "4e", 0.25, 0.5078, 0.6643], ["Tc", "2b", 0.25, 0.75, 0.165], ["O", "2a", 0.25, 0.25, 0.8342], ["O", "2b", 0.25, 0.75, 0.8526], ["O", "4e", 0.25, 0.5205, 0.3232]], "relaxed_in": "r²SCAN", "starting_structure": "a calculated one from the Open Quantum Materials Database"}, "values": {"is_altermagnet": false, "largest_spin_moment_within_a_sphere_μB": 0.89}, "ground_state": {"method": "r²SCAN", "program": "dft", "energy_above_hull_meV_per_atom": 0, "magnetic_order": "antiferromagnetic"}, "notes_on_the_results": {"notes": ["In the calculated order, spins are opposed in all of the Tc–Tc pairs at 4.03 Å and in half at 4.42 Å. The real crystal's pattern can be another.", "It isn't an altermagnet, since a translation takes one spin's atoms to the other's, which makes the two spins' bands the same at every k-point. None of the orders that were searched is one.", "The remaining notes are on the crystal's structure and ground state.", "Without a U, the gap in r²SCAN of a compound with moments on an open d shell can be several times too narrow."]}}